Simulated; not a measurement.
{"film": "Mo3Si", "face": "Mo₃Si(110)", "precursor": "MoF6", "co_reactants": ["SiHCl3", "H2"], "about": "A calculated cycle of thermal atomic layer deposition (ALD), in growth on one face of the film itself, so it says nothing of nucleation on another material. Its values are calculated, and use a measurement only where they say so. The precursor and the process may never have been tried, and volatility wasn't calculated. * marks an adsorbed species, (g) a gas and (s) a solid. Formulas show which atoms are joined, and no multiple bonds.", "caveat": "In rev-vdW-DF2's tests of this slab with Cl, CO and an adatom, a finer k-mesh than the energies' moved an energy of adsorption by up to 0.008 eV (0.5%), a wider cell (where the site was the same) by 0.005 eV (0.3%), and more held layers by 0.05 eV (3.1%), where the percentages are of those energies' mean size.", "series": ["Thermal ALD on Mo₃Si(110) with SiHCl3 and then H2, in which the metal's precursor changes", "Thermal ALD on Mo₃Si(110) from MoF6, in which the co-reactant changes", "Thermal ALD from MoF6 and SiHCl3 and then H2, in which the film or its face changes"], "conditions": "MoF6 at 10 Pa for 2 s, then SiHCl3 at 100 Pa for 10 s, then H2 at 100 Pa for 10 s, each followed by 5 s in vacuum.", "method": {"slab": "The slab was cut from the crystal at rev-vdW-DF2's lattice (a = 4.891 Å), and is 6.7 Å thick, with its lowest 44% of atoms held and Si outermost. In rev-vdW-DF2 it had the lowest surface energy of 15 endings of 5 low-index faces that aren't polar, each in its smallest cell, at chemical potentials midway between those of the film's equilibria with its two neighbouring solids.", "dft": "Plane-wave PAW DFT in our DFT code. Each adsorbed fragment and each step was calculated alone on a slab about 11 to 14 Å wide. Learned potentials proposed poses and paths, and rev-vdW-DF2 gave the structures and the adsorbates' harmonic vibrations. r²SCAN+rVV10, optB88-vdW and RPBE are single points on those. optB88-vdW is close kin to rev-vdW-DF2, so their agreement shows little. RPBE has no dispersion, and can leave a molecule unbound on those structures, which acts as a false barrier to its landing, so its kinetics means little for bulky precursors.", "network": "The steps were listed by rule: the loss of each ligand, the scissions of small fragments, chosen transfers of H and of ligands, and the ways to volatile products. A step outside that list may be faster. A metal complex or silane that any of our cycles doses is taken only in the pose in which it lands, even where a step makes it on the face. Some have a form that is lower by 0.2 to about 2 eV, so such a step can be far too slow.", "rates": "Harmonic transition-state theory, on the adsorbates' own modes less a saddle's lowest, with those under 50 cm⁻¹ raised to that, and ideal gases with their full entropy. There's no tunnelling, and equivalent paths count once. Diffusion and a molecule's landing in its adsorbed state are assumed to have no barrier. An atom joins or leaves a solid, with no barrier, as a bare adatom. On a flat face a lone one usually lies well above the solid, so the last ligand may leave more easily at a real step or island. A metal atom can also do so with one of the face's O, as at a kink, and in a further run with one halogen. Either can give etching, which may or may not be real. Where DFT's layers of a compound film's own elements, or of Al or Zn, gather into islands, atoms also pass straight between those and the solids, which can speed etching as well as growth, though a step's values are a lone adatom's. Other atoms first have to leave theirs.", "simulation": "Our own mean-field rate equations, with 15 sites a nm² and nothing fitted to measurements, ran from the clean face for up to 100 cycles. Residues can go on building up for thousands, so even a growth that isn't marked as still changing may later fall, or stop. By-products never return, one with a metal, Si or B but no C or H leaves no faster than its vapour pressure in that functional allows (where it isn't also a reactant, and the calculated solids and 100 Pa of O2 can make it up; RPBE's is often many powers of ten above the others', and can give false etching), and the face keeps its structure. In a cycle, residues stay on top and block the face, and a solid that their chemical potentials favour is only noted. The precursor was also run by itself, on the steps that all its cycles on this face share, and once more with its metal's carbides, nitrides, oxides and phosphides free to grow and one atomic layer of the film within reach. Any carbon of its own can also become graphite, with no barrier, in a third such run, and in no other. In those three its own O, and its N except on a nitride, are crowded as its other fragments are. No other solid has a surface of its own, so the model can miss the growth of an oxide that ends a real window. The cycles ended sooner only where they repeated exactly, or were very slow to integrate. Any others are marked as still changing if their deposit varied by over 5% plus 0.005 atoms a nm² in the last 30, unless they swing. A swing's mean can depend on the time steps. The metal and each calculated compound of the film's two elements can grow, with no barrier to nucleation or to mixing, though a bare metal atom reaches a compound only through its pure solid, and one atomic layer of the earlier film can react in each cycle, or in the whole of a reactant's run by itself. Many windows rest on that depth. Si or B that nothing takes up stays adsorbed, so its dose limits itself by assumption. Bare foreign adatoms that are under 1e-20 a site name no solid, unless the face also holds islands of them, or bare carbon chains.", "crowding": "A fragment's binding weakens as in DFT's layers of it, or of one with the same two or more atoms other than H, and steeply beyond the densest, which a small cell can make too sharp for a large ligand. Any other, and NH3, is raised by the layer's spreading pressure times its van der Waals footprint, and if it's volatile by at most its binding. Any attraction in DFT's layers is left out, unless single atoms gather into islands. A gas with a calculated vapour pressure counts as volatile above 1e-4 Pa, a sharp switch that can itself start or stop the growth. Only this cycle's own layers lend their curves, so another cycle on this face may crowd the same fragment differently. A molecule that may lie on top of the layer takes almost no room, so one that evaporates slowly can pile up past a layer. A metal complex's saddle is raised as its reactants are, and any other by the mean of its two sides. There are no hydrogen bonds between unlike species, so NH3 and H2O are hindered too much. In 5678 of our rev-vdW-DF2 calculations of a fragment or a saddle in a layer of another, made after this rule was chosen, the mean rise was 0.52 eV, and 0.80 eV by this rule, whose mean error was 0.50 eV (77% of the rises' mean size). 40% of those layers were of O, CO, Cl or F, and 75% on pure metals. A full layer can jam, since a step's products need their whole size in it, which can give a false lack of growth. Growth can be very sensitive to those sizes: making one residue 7% smaller cut one cycle's a hundredfold, and giving fragments that differ only in H their own sizes, in place of one, moved some onsets by over 200 K, in several functionals alike. The model also assumes that H crowds only H, that bare metal atoms crowd only each other, that a co-reactant's own O, N, halogen, Si, B, Al or Zn species crowd only each other (but for O beside a halide or oxide precursor), and that all the rest crowd each other. In DFT's layers those groups do crowd each other. The assumption stands in for a real layer's defects and for reactions on top of it, so the groups' amounts can add up to more than a real face holds. One further run has a single group."}, "checks_against_measurements": ["This model missed our pass mark against published processes (70% of each outcome right, and temperatures within 50 K, better than guessing their median and 75% in order). So did an earlier version, whose cases guided its changes. It ran at its own doses, on flat faces, and is fitted to no case, but wasn't built blind to any. Growth counted, self-limited or not, at any temperature that the paper tried, unless one foreign solid stayed favoured. The figures are rev-vdW-DF2's. Its new cases are too few for a pass. Of 6 processes that grew the metal, it grew it in 3, but all of those are just old cases with one more dose. In 6 that grew an oxide or a nitride, it grew no metal, but nothing else either. For 7 precursors, its temperatures of decomposition were a mean 219 K from the published ones (42% of the absolute temperature; +162 K with its sign), or 120 K (23%; +40 K) if their carbon can become graphite, against 85 K for guessing their median. Many of the published ones are only upper bounds, and one is disputed. On the old cases, which are no test of the changes, it grew the metal in 19 of the 24 that did (RPBE in 4, and rev-vdW-DF2 in 2 if every adsorbate crowds every other), and wrongly in 3 of the 11 that didn't. It was off by 78 K (16%; +58 K) in 18 lowest reported temperatures of growth, against 47 K for guessing, and by 267 K (50%; +255 K) in 8 of decomposition, or 126 K (24%; +37 K) with graphite, against 86 K. Temperatures outside 50 to 650 °C count as those ends, and without graphite 9 of the 15 precursors didn't decompose below 650 °C. Most of the processes that grew the metal burn the ligands of Ru, Rh or Ir, and none confirms the model's growth from a chloride, or of a silicide or an aluminide.", "Against the tabulated enthalpies of 26 whole reactions of 12 precursors (halides, carbonyls and RuO₄), for each molecule of precursor, the mean absolute error was 1.57 eV (47% of the mean size) in rev-vdW-DF2, 1.59 (47%) in r²SCAN+rVV10, 1.94 (57%) in optB88-vdW and 1.76 (52%) in RPBE. Every one was too far uphill in every method, so the methods' spread doesn't show this error. VASP repeated three of them in all but RPBE, and was a further 0.05 to 0.36 eV uphill (2% to 13% of the error). In rev-vdW-DF2, 93 differences between them of over 0.3 eV (5.1 on average) were 15% off, and 95% had the right sign. So rev-vdW-DF2 missed our pass mark (0.5 eV and 15%). For 3 that burn two precursors' ligands, the mean absolute error was 5.53 eV (8.9% of the mean size) in rev-vdW-DF2, 4.46 (7.1%) in r²SCAN+rVV10, 5.67 (9.1%) in optB88-vdW and 4.88 (7.8%) in RPBE. So rev-vdW-DF2 missed our pass mark (the same).", "Against 15 barriers of small molecules on Ru, Rh, Ir and NiAl, derived from measurements (three are those of functionals that match molecular beams, one of them RPBE), the mean absolute error was 0.41 eV (46% of the mean size) in rev-vdW-DF2, 0.50 (55%) in r²SCAN+rVV10, 0.35 (39%) in optB88-vdW and 0.16 (18%) in RPBE. On average rev-vdW-DF2 put the 7 from the gas 0.56 eV (77%) too low, the 5 splittings on the surface 0.29 eV (31%) too low and the 3 recombinations 0.28 eV (22%) too high. In rev-vdW-DF2, 29 differences between them of over 0.2 eV (0.87 on average) were 58% off, and 86% had the right sign. So rev-vdW-DF2 missed our pass mark (0.2 eV and 25%, with differences under 50% off and 85% right in sign). RPBE met it. Trends between faces are barely tested. No measured case had a halogen, a precursor or a large ligand, or was on Mo or a silicide.", "Against 9 binding energies of H, O and small molecules on Ru, Rh and Ir, derived from measurements, the mean absolute error was 0.33 eV (29% of the mean size) in rev-vdW-DF2, 0.49 (43%) in r²SCAN+rVV10, 0.33 (29%) in optB88-vdW and 0.29 (25%) in RPBE. In rev-vdW-DF2, all of them were too strong. RPBE's error is mostly that of NH₃ and two alkanes, which it binds too weakly or not at all. In rev-vdW-DF2, 7 differences between them of over 0.2 eV (0.61 on average) were 25% off, and 100% had the right sign. So rev-vdW-DF2 missed our pass mark (0.2 eV and 25%, with differences under 50% off and 85% right in sign). Trends between faces are barely tested. No measured case had a halogen, a precursor or a large ligand, or was on Mo or a compound."], "this_network": {"fragments": 50, "steps": {"with a saddle": 65, "with no saddle on their lowest proposed path": 3, "with an estimated top": 1, "dropped, since a fragment of theirs falls apart by itself": 2}, "layers": 9}, "how_steps_are_given": "Each functional's list is the reaction energy and the barrier (electronic, in eV), and log10 of the rate constant per second at 200, 300 and 400 °C. All are for the bare face, and count from reactants that lie apart, so crowding changes them. A rate is the constant times each reactant's coverage, and a landing's is for one site at its dose's pressure. The bonds and the prefactor are rev-vdW-DF2's, and the prefactor goes with the electronic barrier at 300 °C. The lists of fastest steps rank only scissions, chosen transfers and desorption, and not additions or most other reverse steps, which may be faster.", "cycle": {"simulation": "rev-vdW-DF2's at 375 °C", "outcome": "self-limited growth, off the film's composition; a dose converts or removes nearly all of the main solid within reach, so the amounts may depend on that assumed depth", "its last cycle's balance for each Mo atom, to two figures, without traces but with side reactions, which an endless supply of gas can make huge": "2.2 MoF6(g) + 96 SiHCl3(g) → 0.013 Mo5Si3(s) + 0.94 MoSi2(s) + 0.3 MoCl4(g) + 0.92 MoF5(g) + 36 SiCl4(g) + 0.2 SiCl3F(g) + 0.16 SiCl2F2(g) + 0.087 SiClF3(g) + 1.9 SiF4(g) + 0.18 SiHF3(g) + 56 SiCl2(g) + 32 H2(g) + 32 HCl(g)", "route": "One closed route along that cycle's net flows, for one unit of MoSi2. Others run beside it, so its net reaction needn't be the balance. On balance this route takes up no H2.", "net": {"reaction": "MoF6(g) + 7 SiHCl3(g) → MoSi2(s) + 7/2 SiCl4(g) + 3/2 SiF4(g) + 7 HCl(g)", "electronic energy, and free energy at 200, 300 and 400 °C with each gas at 1 bar, in eV": {"rev-vdW-DF2": [-2.22, -4.34, -4.76, -5.18], "r²SCAN+rVV10": [-2.48, -4.61, -5.03, -5.44], "optB88-vdW": [-1.47, -3.59, -4.01, -4.43], "RPBE": [-1.85, -3.97, -4.39, -4.81]}, "agreement": "The functionals agree on the sign at 300 °C, where they differ by up to 1.02 eV, or 22% of its mean size.", "by_other_methods": {"about": "Enthalpy at 298 K, partly from measurement. The gases and the solid's free atoms are in each method, in Gaussians, with rev-vdW-DF2's vibrations. The atoms condense by their elements' measured enthalpies of sublimation (CRC Handbook, 2000), and a compound forms from its elements in rev-vdW-DF2. It has no spin–orbit coupling, whose lowering of a heavy atom would put deposition further downhill. No rate or simulation uses it. Against the tabulated enthalpies of 12 reductions of gaseous halides and oxides by H₂, the mean absolute error was 0.46 eV (20% of the mean size) in ωB97M-V, 0.55 (23%) in ωB97M(2) and 0.35 (15%) in CCSD(T). So ωB97M-V missed our pass mark (0.5 eV and 15%). On the 26 reactions by which the slabs' methods were checked, the mean absolute error was 0.72 eV (21% of the mean size) in ωB97M-V, 0.85 (25%) in ωB97M(2) and 0.32 (9.4%) in CCSD(T). On the 3 that burn ligands, the mean absolute error was 1.68 eV (2.7% of the mean size) in ωB97M-V, 1.68 (2.7%) in ωB97M(2) and 0.32 (2.1%) in CCSD(T) (on the 1 that gave a value). No scored case had Rh or Ir.", "enthalpy_at_25_°C_eV": {"CCSD(T)": -5.51, "ωB97M-V": -4.52, "ωB97M(2)": -4.27}}}, "doses": [{"dose": "MoF6", "sum": "3/4 MoSi2(s) + MoF6(g) → 7/4 Mo(s) + 3/2 SiF4(g)", "steps": [{"step": "MoF6(g) → MoF6*", "rev-vdW-DF2": [-1.98, 0.0, 3.7, 3.7, 3.7], "r²SCAN+rVV10": [-2.59, 0.0, 3.7, 3.7, 3.7], "optB88-vdW": [-2.22, 0.0, 3.7, 3.7, 3.7], "RPBE": [-1.26, 0.0, 3.7, 3.7, 3.7]}, {"step": "MoF6* → MoF5* + F*", "rev-vdW-DF2": [-1.3, 0.56, 5.3, 6.4, 7.1], "r²SCAN+rVV10": [-1.1, 0.92, 1.5, 3.2, 4.4], "optB88-vdW": [-1.13, 0.66, 4.2, 5.5, 6.3], "RPBE": [-0.77, 1.03, 0.3, 2.2, 3.6], "bonds_at_the_saddle": "Mo–F 2.58 Å", "log10_prefactor": 11.3}, {"step": "MoF5* → MoF4* + F*", "note": "In DFT further bonds parted beyond its top.", "rev-vdW-DF2": [-0.73, 0.21, 11.0, 11.4, 11.7], "r²SCAN+rVV10": [-0.6, 0.23, 10.7, 11.2, 11.5], "optB88-vdW": [-0.73, 0.21, 10.9, 11.3, 11.6], "RPBE": [-0.98, 0.12, 12.0, 12.2, 12.3], "bonds_at_the_saddle": "Mo–F 2.96 Å", "log10_prefactor": 13.2}, {"step": "MoF4* → MoF3* + F*", "rev-vdW-DF2": [-0.45, 0.13, 11.2, 11.4, 11.6], "r²SCAN+rVV10": [-0.43, 0.14, 11.1, 11.3, 11.5], "optB88-vdW": [-0.45, 0.13, 11.2, 11.4, 11.6], "RPBE": [-0.55, 0.16, 10.8, 11.1, 11.3], "bonds_at_the_saddle": "Mo–F 3.04 Å", "log10_prefactor": 12.6}, {"step": "MoF3* → MoF2* + F*", "note": "In DFT further bonds parted beyond its top.", "rev-vdW-DF2": [-0.08, 0.08, 12.7, 12.9, 13.0], "r²SCAN+rVV10": [0.05, 0.09, 12.6, 12.8, 12.9], "optB88-vdW": [-0.08, 0.1, 12.5, 12.7, 12.8], "RPBE": [-0.26, 0.0, 13.0, 13.1, 13.1], "bonds_at_the_saddle": "Mo–F 2.54 Å", "log10_prefactor": 13.6}, {"step": "MoF2* → MoF* + F*", "rev-vdW-DF2": [-0.5, 0.07, 11.7, 11.8, 11.9], "r²SCAN+rVV10": [-0.52, 0.09, 11.5, 11.6, 11.7], "optB88-vdW": [-0.49, 0.08, 11.6, 11.8, 11.9], "RPBE": [-0.54, 0.09, 11.5, 11.6, 11.8], "bonds_at_the_saddle": "Mo–F 1.99 Å", "log10_prefactor": 12.4}, {"step": "MoF* → Mo* + F*", "rev-vdW-DF2": [0.46, 1.07, 0.5, 2.5, 3.9], "r²SCAN+rVV10": [0.5, 1.11, 0.0, 2.1, 3.6], "optB88-vdW": [0.44, 1.01, 1.1, 3.0, 4.3], "RPBE": [0.49, 1.1, 0.2, 2.3, 3.7], "bonds_at_the_saddle": "Mo–F 4.24 Å", "log10_prefactor": 11.9}, {"step": "Mo* → Mo(s)", "reaction_energy_eV": {"rev-vdW-DF2": -1.19, "r²SCAN+rVV10": -1.27, "optB88-vdW": -1.19, "RPBE": -1.09}}, {"step": "5/7 MoSi2(s) → 1/7 Mo5Si3(s) + Si*", "times": "21/20", "reaction_energy_eV": {"rev-vdW-DF2": 0.2, "r²SCAN+rVV10": 0.25, "optB88-vdW": 0.17, "RPBE": 0.26}}, {"step": "3/4 Mo5Si3(s) → 5/4 Mo3Si(s) + Si*", "times": "1/5", "reaction_energy_eV": {"rev-vdW-DF2": 0.36, "r²SCAN+rVV10": 0.43, "optB88-vdW": 0.37, "RPBE": 0.46}}, {"step": "Mo3Si(s) → 3 Mo(s) + Si*", "times": "1/4", "reaction_energy_eV": {"rev-vdW-DF2": 0.87, "r²SCAN+rVV10": 1.03, "optB88-vdW": 0.8, "RPBE": 0.95}}, {"step": "Si* + F* → SiF*", "times": "3/2", "rev-vdW-DF2": [0.08, 0.58, 6.3, 7.4, 8.2], "r²SCAN+rVV10": [0.03, 0.66, 5.4, 6.7, 7.5], "optB88-vdW": [0.04, 0.57, 6.4, 7.5, 8.2], "RPBE": [0.02, 0.62, 5.8, 7.0, 7.8], "bonds_at_the_saddle": "F–Si 1.85 Å", "log10_prefactor": 12.5}, {"step": "SiF* + F* → SiF2*", "times": "3/2", "rev-vdW-DF2": [-0.15, 0.45, 7.6, 8.4, 9.0], "r²SCAN+rVV10": [-0.18, 0.47, 7.3, 8.2, 8.8], "optB88-vdW": [-0.2, 0.46, 7.5, 8.3, 8.9], "RPBE": [-0.13, 0.52, 6.8, 7.8, 8.4], "bonds_at_the_saddle": "F–Si 1.85 Å", "log10_prefactor": 12.3}, {"step": "SiF2* + F* → SiF3*", "times": "3/2", "rev-vdW-DF2": [-0.35, 0.08, 11.5, 11.7, 11.8], "r²SCAN+rVV10": [-0.41, 0.11, 11.2, 11.4, 11.6], "optB88-vdW": [-0.4, 0.08, 11.5, 11.6, 11.7], "RPBE": [-0.32, 0.17, 10.6, 10.9, 11.1], "bonds_at_the_saddle": "Si–F 2.72 Å", "log10_prefactor": 12.4}, {"step": "SiF3* + F* → SiF4*", "times": "3/2", "rev-vdW-DF2": [0.43, 1.08, 0.5, 2.5, 3.9], "r²SCAN+rVV10": [0.26, 1.06, 0.8, 2.7, 4.1], "optB88-vdW": [0.44, 1.1, 0.4, 2.4, 3.8], "RPBE": [0.26, 1.31, -1.9, 0.5, 2.2], "bonds_at_the_saddle": "Si–F 2.03 Å", "log10_prefactor": 12.0}, {"step": "SiF4* → SiF4(g)", "times": "3/2", "rev-vdW-DF2": [0.21, 0.21, 13.0, 13.1, 13.1], "r²SCAN+rVV10": [0.28, 0.28, 12.4, 12.7, 12.9], "optB88-vdW": [0.29, 0.29, 12.2, 12.6, 12.8], "RPBE": [-0.1, 0.0, 13.0, 13.1, 13.1], "log10_prefactor": 15.0}]}, {"dose": "SiHCl3", "sum": "7/4 Mo(s) + 7 SiHCl3(g) → 7/4 MoSi2(s) + 7/2 SiCl4(g) + 7 HCl(g)", "steps": [{"step": "SiHCl3(g) → SiHCl3*", "times": "7", "rev-vdW-DF2": [-0.49, 0.0, 4.8, 4.8, 4.8], "r²SCAN+rVV10": [-0.52, 0.0, 4.8, 4.8, 4.8], "optB88-vdW": [-0.56, 0.0, 4.8, 4.8, 4.8], "RPBE": [0.21, 0.21, -0.8, -0.2, 0.3]}, {"step": "SiHCl3* → SiHCl2* + Cl*", "times": "7/2", "note": "Its top is the highest of several saddles.", "rev-vdW-DF2": [-1.01, 0.01, 12.0, 12.0, 12.0], "r²SCAN+rVV10": [-0.93, 0.0, 12.0, 12.0, 12.0], "optB88-vdW": [-0.89, 0.02, 11.8, 11.8, 11.9], "RPBE": [-0.76, 0.08, 11.1, 11.3, 11.4], "bonds_at_the_saddle": "Si–Cl 2.04 Å", "log10_prefactor": 12.0}, {"step": "SiHCl3* → SiCl3* + H*", "times": "7/2", "rev-vdW-DF2": [-0.91, 0.0, 12.1, 12.1, 12.1], "r²SCAN+rVV10": [-0.84, 0.0, 12.2, 12.2, 12.2], "optB88-vdW": [-0.79, 0.02, 11.9, 11.9, 11.9], "RPBE": [-0.56, 0.09, 11.1, 11.3, 11.4], "bonds_at_the_saddle": "Si–H 1.53 Å", "log10_prefactor": 12.1}, {"step": "SiHCl2* → SiHCl* + Cl*", "times": "7/2", "rev-vdW-DF2": [-0.02, 0.18, 10.6, 10.9, 11.2], "r²SCAN+rVV10": [-0.05, 0.18, 10.6, 10.9, 11.2], "optB88-vdW": [0.02, 0.21, 10.3, 10.7, 10.9], "RPBE": [0.07, 0.21, 10.3, 10.6, 10.9], "bonds_at_the_saddle": "Si–Cl 2.57 Å", "log10_prefactor": 12.5}, {"step": "SiHCl* → SiCl* + H*", "times": "7/2", "rev-vdW-DF2": [0.21, 0.21, 10.8, 11.3, 11.6], "r²SCAN+rVV10": [0.2, 0.2, 11.0, 11.4, 11.7], "optB88-vdW": [0.26, 0.26, 10.3, 10.8, 11.2], "RPBE": [0.26, 0.26, 10.3, 10.8, 11.2], "bonds_at_the_saddle": "Si–H 2.40 Å", "log10_prefactor": 13.1}, {"step": "SiCl* → Cl* + Si*", "times": "7/2", "rev-vdW-DF2": [-0.14, 0.24, 10.0, 10.4, 10.7], "r²SCAN+rVV10": [-0.07, 0.36, 8.7, 9.3, 9.8], "optB88-vdW": [-0.07, 0.27, 9.6, 10.1, 10.5], "RPBE": [0.12, 0.39, 8.4, 9.1, 9.6], "bonds_at_the_saddle": "Si–Cl 2.30 Å", "log10_prefactor": 12.5}, {"step": "SiCl3* + Cl* → SiCl4*", "times": "7/2", "note": "Its top is the highest of several saddles.", "rev-vdW-DF2": [1.21, 1.47, -3.3, -0.5, 1.4], "r²SCAN+rVV10": [1.04, 1.39, -2.5, 0.1, 2.0], "optB88-vdW": [1.14, 1.47, -3.3, -0.5, 1.4], "RPBE": [0.78, 1.41, -2.6, 0.0, 1.9], "bonds_at_the_saddle": "Si–Cl 2.14 Å", "log10_prefactor": 12.4}, {"step": "SiCl4* → SiCl4(g)", "times": "7/2", "rev-vdW-DF2": [0.43, 0.43, 11.7, 12.3, 12.7], "r²SCAN+rVV10": [0.47, 0.47, 11.3, 11.9, 12.4], "optB88-vdW": [0.54, 0.54, 10.6, 11.3, 11.9], "RPBE": [-0.3, 0.0, 13.0, 13.1, 13.1], "log10_prefactor": 16.1}, {"step": "1/2 Mo(s) + Si* → 1/2 MoSi2(s)", "times": "7/2", "reaction_energy_eV": {"rev-vdW-DF2": -0.33, "r²SCAN+rVV10": -0.4, "optB88-vdW": -0.3, "RPBE": -0.4}}, {"step": "Cl* + H* → HCl*", "times": "7", "rev-vdW-DF2": [0.87, 0.92, 4.7, 6.5, 7.7], "r²SCAN+rVV10": [0.9, 0.96, 4.3, 6.1, 7.4], "optB88-vdW": [0.83, 0.88, 5.1, 6.8, 8.0], "RPBE": [0.72, 0.74, 6.5, 8.0, 9.1], "bonds_at_the_saddle": "Cl–H 1.33 Å", "log10_prefactor": 14.6}, {"step": "HCl* → HCl(g)", "times": "7", "rev-vdW-DF2": [0.29, 0.29, 11.6, 12.0, 12.2], "r²SCAN+rVV10": [0.32, 0.32, 11.2, 11.7, 12.0], "optB88-vdW": [0.3, 0.3, 11.5, 11.9, 12.2], "RPBE": [-0.12, 0.0, 13.0, 13.1, 13.1], "log10_prefactor": 14.5}]}]}, "competing_reactions": {"fastest_steps_of_each_reactant_and_ligand": {"MoF6*": [{"step": "MoF6* → MoF5* + F*", "values": "as above"}, {"step": "MoF6* + Si* → MoF5* + SiF*", "rev-vdW-DF2": [-1.22, 0.73, 4.2, 5.5, 6.5], "r²SCAN+rVV10": [-1.07, 0.99, 1.4, 3.3, 4.6], "optB88-vdW": [-1.09, 0.78, 3.7, 5.2, 6.2], "RPBE": [-0.75, 1.11, 0.2, 2.2, 3.7], "bonds_at_the_saddle": "Mo–F 2.15 Å, F–Si 2.27 Å", "log10_prefactor": 12.0}, {"step": "MoF6* + SiCl3* → MoF5* + SiCl3F*", "note": "Its top is the highest of several saddles.", "rev-vdW-DF2": [-0.42, 0.96, 0.4, 2.2, 3.5], "r²SCAN+rVV10": [-0.41, 0.98, 0.2, 2.0, 3.3], "optB88-vdW": [-0.3, 1.04, -0.4, 1.5, 2.9], "RPBE": [-0.13, 1.74, -7.9, -4.7, -2.4], "bonds_at_the_saddle": "Mo–F 1.94 Å, F–Si 2.41 Å", "log10_prefactor": 10.7}, {"step": "MoF6* → MoF6(g)", "rev-vdW-DF2": [1.98, 1.98, -5.2, -1.6, 0.8], "r²SCAN+rVV10": [2.59, 2.59, -11.7, -7.0, -3.8], "optB88-vdW": [2.22, 2.22, -7.8, -3.8, -1.0], "RPBE": [1.26, 1.26, 2.5, 4.7, 6.2], "log10_prefactor": 15.7}], "SiHCl3*": [{"step": "SiHCl3* → SiCl3* + H*", "values": "as above"}, {"step": "SiHCl3* → SiHCl2* + Cl*", "values": "as above"}, {"step": "SiHCl3* → SiHCl3(g)", "rev-vdW-DF2": [0.49, 0.49, 11.2, 12.0, 12.5], "r²SCAN+rVV10": [0.52, 0.52, 10.9, 11.7, 12.2], "optB88-vdW": [0.56, 0.56, 10.5, 11.3, 11.9], "RPBE": [-0.21, 0.0, 13.0, 13.1, 13.1], "log10_prefactor": 16.2}], "H2*": [{"step": "H2* → H2(g)", "rev-vdW-DF2": [0.38, 0.38, 11.6, 12.2, 12.5], "r²SCAN+rVV10": [0.45, 0.45, 10.9, 11.5, 12.0], "optB88-vdW": [0.32, 0.32, 12.2, 12.6, 12.9], "RPBE": [0.16, 0.16, 13.0, 13.1, 13.1], "log10_prefactor": 15.5}, {"step": "H2* → 2 H*", "rev-vdW-DF2": [0.2, 0.24, 10.7, 11.1, 11.3], "r²SCAN+rVV10": [0.16, 0.26, 11.1, 11.4, 11.6], "optB88-vdW": [0.27, 0.27, 9.9, 10.4, 10.7], "RPBE": [0.3, 0.3, 9.7, 10.2, 10.6], "bonds_at_the_saddle": "H–H 1.39 Å", "log10_prefactor": 13.2}, {"step": "H2* + F* → HF* + H*", "rev-vdW-DF2": [1.24, 1.24, 0.5, 2.7, 4.1], "r²SCAN+rVV10": [1.24, 1.26, -0.3, 1.9, 3.5], "optB88-vdW": [1.33, 1.33, -0.5, 2.2, 4.0], "RPBE": [1.23, 1.28, -0.4, 1.8, 3.4], "bonds_at_the_saddle": "H–H 1.05 Å, H–F 1.21 Å", "log10_prefactor": 13.6}]}, "the_precursor_alone": {"about": "One dose and purge of the precursor on the clean face at 400 °C, in rev-vdW-DF2's simulation.", "gases_given_off_less_taken_up_per_nm2": {"MoF6(g)": -9.8, "MoF5(g)": 5.2, "SiF4(g)": 3.8, "MoF4(g)": 0.13}, "left_on_each_nm2": {"F*": 18}, "one_of_its_routes": "MoF6(g) → MoF5(g) + F*", "steps": [{"step": "MoF6(g) → MoF6*", "values": "as above"}, {"step": "MoF6* → MoF5* + F*", "values": "as above"}, {"step": "MoF5* → MoF5(g)", "rev-vdW-DF2": [2.89, 2.89, -10.7, -5.5, -1.9], "r²SCAN+rVV10": [3.13, 3.13, -13.2, -7.6, -3.7], "optB88-vdW": [2.91, 2.91, -11.0, -5.7, -2.1], "RPBE": [1.48, 1.48, 4.3, 6.9, 8.6], "log10_prefactor": 19.9}]}, "by_thermodynamics": {"about": "Each reactant's most favourable overall reaction by itself or with the film, whatever its rate, among the calculated solids and this network's gases, by rev-vdW-DF2's free energy at 300 °C.", "MoF6": {"reaction": "3/2 Mo3Si(s) + MoF6(g) → 11/2 Mo(s) + 3/2 SiF4(g)", "electronic energy, and free energy at 200, 300 and 400 °C with each gas at 1 bar, in eV": {"rev-vdW-DF2": [-4.13, -4.45, -4.52, -4.59], "r²SCAN+rVV10": [-4.44, -4.76, -4.83, -4.9], "optB88-vdW": [-4.38, -4.7, -4.77, -4.84], "RPBE": [-3.94, -4.26, -4.34, -4.4]}, "agreement": "The functionals agree on the sign at 300 °C, where they differ by up to 0.49 eV, or 11% of its mean size."}, "SiHCl3": {"reaction": "5/16 Mo3Si(s) + SiHCl3(g) → 3/16 Mo5Si3(s) + 3/4 SiCl4(g) + 1/2 H2(g)", "electronic energy, and free energy at 200, 300 and 400 °C with each gas at 1 bar, in eV": {"rev-vdW-DF2": [-0.18, -0.26, -0.27, -0.28], "r²SCAN+rVV10": [-0.19, -0.27, -0.28, -0.29], "optB88-vdW": [-0.14, -0.21, -0.22, -0.23], "RPBE": [-0.11, -0.18, -0.2, -0.21]}, "agreement": "The functionals agree on the sign at 300 °C, where they differ by up to 0.08 eV, or 33% of its mean size."}, "H2": "none"}, "decomposition_in_the_gas": {"method": "Single points in Gaussian bases in our DFT code, on PBE0-D3(BJ) structures, for the single steps that a search with the learned potential OrbMol-v2 found likeliest. Saddles have transition-state theory's rates, and bonds that break without one a ceiling, from rejoining at every collision. The rates are for 10 Pa of the vapour in 100 Pa of N2, and are forward ones alone, so less is lost where the products rejoin. Surfaces, chains and routes of several steps aren't counted, and can be far faster. Against 5 measured rates of silanes' and aluminium alkyls' eliminations at high pressure, the rates were off by a mean factor of 18.1 in ωB97M-V, 19.8 in PBE0-D3(BJ) and 86.0 in r²SCAN-D4. As free-energy barriers, in ωB97M-V, 8 differences between them of over 0.2 eV (0.68 on average) were 29% off, and 100% had the right sign. So ωB97M-V missed our pass mark (tenfold, with differences under 50% off and 85% right in sign). No transition metal's rate was checked, nor the slowing at low pressure. These rates aren't in the simulation.", "MoF6": {"fastest_at_400_°C": "MoF6 → MoF5 + F", "log10 of a ceiling on the calculated channels' forward rate per second at 200, 300 and 400 °C": {"ωB97M-V": [-19.4, -12.8, -8.2], "PBE0-D3(BJ)": [-20.0, -13.2, -8.6], "r²SCAN-D4": [-26.0, -18.2, -12.8], "ωB97M(2)": [-21.4, -14.5, -9.6], "CCSD(T)": [-19.9, -13.2, -8.6]}}, "SiHCl3": {"fastest_at_400_°C": "SiHCl3 → SiCl2 + HCl", "log10 of the calculated channels' forward rate per second at 200, 300 and 400 °C": {"ωB97M-V": [-18.0, -12.5, -8.6], "PBE0-D3(BJ)": [-16.2, -11.0, -7.4], "r²SCAN-D4": [-15.6, -10.5, -7.0], "ωB97M(2)": [-18.8, -13.1, -9.2], "CCSD(T)": [-18.4, -12.8, -8.9]}}, "H2": {"fastest_at_400_°C": "H2 → 2 H", "log10 of a ceiling on the calculated channels' forward rate per second at 200, 300 and 400 °C": {"ωB97M-V": [-39.8, -31.6, -25.8], "PBE0-D3(BJ)": [-38.0, -30.1, -24.5], "r²SCAN-D4": [-39.4, -31.3, -25.6], "ωB97M(2)": [-39.8, -31.6, -25.8], "CCSD(T)": [-40.2, -31.9, -26.1]}}}}, "simulated_growth": {"about": "Simulated every 25 °C. Growth is the metal's atoms a nm² in the last cycle, and counts from 0.15. It's unlimited, as in chemical vapour deposition, if it's over 30 or if a dose of the precursor by itself still deposits over a quarter as much after 200 to 1,900 s of it, on the shared steps, which lack any traps or routes that this cycle's add. That deposit may then still be changing, by tenfold or more. What one reactant deposits otherwise is named at about that share, and etching is a net loss of the metal. Such rates assume an endless supply of gas. Self-limited growth needn't be saturated, since the cycle may clear the residues that stop a reactant by itself. A window is where growth is self-limited, the metal's share of the deposit is within 9 at.% of the film's, the precursor doesn't go on depositing with its residues, and no foreign solid is named. One is named only if it's favoured at the end of every dose (in unlimited growth, of the precursor's), among the elements and the incomplete set of compounds, nearly all binary, that were calculated. The face also has to hold over one atom a nm² of each of its foreign elements, even if only in whole ligands, so a solid may be favoured within a window too. Of several, the one that gains most for each of its atoms is named, though another may be more stable. Where the cycles swing, and no solid passes that test in all of them, one that passes it in over half of them is named. All four functionals put every checked deposition from a halide, a carbonyl or RuO4 too far uphill, by about half of its enthalpy's mean size, so a lack of growth, or etching, may be false even where they agree.", "doubt": "MoF4 leaves as fast as its vapour pressure in the model allows at 200 °C in r²SCAN+rVV10. That rate is an upper bound, and the pressure can be several powers of ten off, so any etching, onset or end of growth there is unsure. At 275 °C in r²SCAN+rVV10 the cycles don't settle, but swing, and their mean is given. Such swings need the model's uniform layer, and may not be real. In rev-vdW-DF2 at 325 to 400 °C a dose converts or removes nearly all of the main solid in the one layer within reach, so with a deeper reach it might go on. Near or below the simulated amounts of F*, DFT's layers rebuild the face or react, so their saturation is unsure, and a real face may go on reacting.", "rev-vdW-DF2": {"outcomes": {"50 to 225 °C": "no growth of Mo3Si", "250 to 300 °C": "etching", "325 to 525 °C": "self-limited growth, off the film's composition; a dose converts or removes nearly all of the main solid within reach, so the amounts may depend on that assumed depth", "550 to 650 °C": "etching; a dose converts or removes nearly all of the main solid within reach, so the amounts may depend on that assumed depth"}, "°C": [100, 150, 200, 250, 300, 350, 400], "Mo in a cycle": [0, 0, -0.019, -0.22, -0.24, 7.4, 8.1], "Si in a cycle": [0, 0, -0.0062, -0.074, -0.08, 14, 15], "Mo from the precursor alone": [0, 0, 0, 0, 0, 0, 0], "still_changing_in_the_last_cycle": "50 to 75 °C", "at_225_°C_where_the_cycles_give_no_growth": {"left_on_each_nm2": {"F*": 7.3}}}, "r²SCAN+rVV10": {"outcomes": {"50 to 225 °C": "no growth of Mo3Si", "250 °C": "etching", "275 °C": "etching; a dose converts or removes nearly all of the main solid within reach, so the amounts may depend on that assumed depth", "300 to 650 °C": "self-limited growth, off the film's composition; a dose converts or removes nearly all of the main solid within reach, so the amounts may depend on that assumed depth"}, "°C": [100, 150, 200, 250, 300, 350, 400], "Mo in a cycle": [0.14, 0.079, -0.013, -0.43, 5.5, 6.6, 8.0], "Si in a cycle": [0.27, 0.026, 0, -0.14, 11, 13, 16], "Mo from the precursor alone": [0, 0, 0, 0, 0, 0, 0], "still_changing_in_the_last_cycle": "50 and 100 °C", "where_the_layer_swings_from_cycle_to_cycle_so_that_the_last_ones'_mean_is_given": "275 °C", "at_225_°C_where_the_cycles_give_no_growth": {"left_on_each_nm2": {"F*": 7.8}}}, "optB88-vdW": {"outcomes": {"50 °C": "no growth of Mo3Si, with solid MoCl2 favoured", "75 to 200 °C": "no growth of Mo3Si", "225 to 275 °C": "etching", "300 to 525 °C": "self-limited growth, off the film's composition; a dose converts or removes nearly all of the main solid within reach, so the amounts may depend on that assumed depth", "550 to 650 °C": "etching; a dose converts or removes nearly all of the main solid within reach, so the amounts may depend on that assumed depth"}, "°C": [100, 150, 200, 250, 300, 350, 400], "Mo in a cycle": [0, -0.0083, -0.1, -0.57, 4.6, 7.1, 7.6], "Si in a cycle": [-0.012, 0, -0.034, -0.19, 5.0, 13, 13], "Mo from the precursor alone": [0, 0, 0, 0, 0, 0, 0], "at_200_°C_where_the_cycles_give_no_growth": {"left_on_each_nm2": {"F*": 9.8, "Cl*": 1.7}}}, "RPBE": {"outcomes": {"50 to 175 °C": "no growth of Mo3Si", "200 to 325 °C": "self-limited growth, off the film's composition", "350 to 375 °C": "no growth of Mo3Si", "400 °C": "etching", "425 to 650 °C": "etching; a dose converts or removes nearly all of the main solid within reach, so the amounts may depend on that assumed depth"}, "°C": [100, 150, 200, 250, 300, 350, 400], "Mo in a cycle": [0.014, 0.065, 0.2, 0.34, 0.34, 0.093, -0.28], "Si in a cycle": [0, 0.021, 0, 0, 0, 0, -0.092], "Mo from the precursor alone": [0.0053, 0, 0, 0, 0, -0.005, -0.017], "at_175_°C_where_the_cycles_give_no_growth": {"left_on_each_nm2": {"F*": 5.2, "MoCl*": 0.18, "Cl*": 0.079}, "most_limiting_step": "SiHCl3* → SiCl3* + H*, in the dose and purge of SiHCl3. Its barrier on the bare face is 0.09 eV. Made ten times faster both ways, it raises the growth a few cycles later from 0.11 to 0.31, the most of 23 tried that pile up no residue. Over the last 20 of 200 more cycles the mean growth is 0.3 with that haste, and 0.11 without."}}, "rev-vdW-DF2, if every adsorbate crowds every other": {"50 to 300 °C": "no growth of Mo3Si", "325 to 350 °C": "self-limited growth, off the film's composition; a dose converts or removes nearly all of the main solid within reach, so the amounts may depend on that assumed depth", "375 to 500 °C": "self-limited growth, off the film's composition", "525 °C": "self-limited growth, off the film's composition; a dose converts or removes nearly all of the main solid within reach, so the amounts may depend on that assumed depth", "550 to 650 °C": "etching; a dose converts or removes nearly all of the main solid within reach, so the amounts may depend on that assumed depth"}, "rev-vdW-DF2, if a metal atom can join or leave the film with one halogen, as at a kink": {"50 to 75 °C": "no growth of Mo3Si", "100 to 300 °C": "self-limited growth, off the film's composition", "325 to 350 °C": "self-limited growth, off the film's composition; a dose converts or removes nearly all of the main solid within reach, so the amounts may depend on that assumed depth", "375 °C": "no growth of Mo3Si; a dose converts or removes nearly all of the main solid within reach, so the amounts may depend on that assumed depth", "400 to 650 °C": "etching; a dose converts or removes nearly all of the main solid within reach, so the amounts may depend on that assumed depth"}}, "one_simulated_cycle": {"about": "Cycle 6 of rev-vdW-DF2's simulation at 375 °C, on each nm². Only the largest amounts are given.", "doses": [{"dose": "MoF6", "gases_given_off_less_taken_up": {"MoF6(g)": -18, "SiF4(g)": 13, "MoF5(g)": 7.2, "MoF4(g)": 0.14, "SiF2(g)": 0.063}, "left_after_its_purge": {"F*": 18}, "change_in_solids": {"Mo(s)": 15, "MoSi2(s)": -4.8, "Mo5Si3(s)": -0.066}}, {"dose": "SiHCl3", "gases_given_off_less_taken_up": {"SiHCl3(g)": -750, "SiCl2(g)": 440, "SiCl4(g)": 280, "H2(g)": 260, "HCl(g)": 240, "MoCl4(g)": 2.4, "SiF4(g)": 1.9}, "left_after_its_purge": {"Cl*": 3.4, "Si*": 1.8, "SiCl*": 0.06}, "change_in_solids": {"Mo(s)": -15, "MoSi2(s)": 13, "Mo5Si3(s)": 0.026}}, {"dose": "H2", "gases_given_off_less_taken_up": {"HCl(g)": 3.4, "H2(g)": -1.7}, "left_after_its_purge": {"Si*": 2.9}, "change_in_solids": {"MoSi2(s)": -0.71, "Mo5Si3(s)": 0.14}}]}, "simulated_window_up_to_400_°C": {"rev-vdW-DF2": "none", "r²SCAN+rVV10": "none", "optB88-vdW": "none", "RPBE": "none", "agreement": "No functional has one.", "rev-vdW-DF2, if every adsorbate crowds every other": "none", "rev-vdW-DF2, if a metal atom can join or leave the film with one halogen, as at a kink": "none", "self-limited growth, without the window's other conditions": {"rev-vdW-DF2": "325 to 400 °C", "r²SCAN+rVV10": "300 to 400 °C", "optB88-vdW": "300 to 400 °C", "RPBE": "200 to 325 °C"}}}